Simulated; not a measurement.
{"formula": "Ba2NiO4", "space_group": "I4/mmm", "property": "magnetocrystalline anisotropy and orbital moments", "method": {"name": "r²SCAN with spin–orbit coupling, by second variation with a local stand-in for r²SCAN's exchange–correlation kernel in the spins' response", "program": "dft", "known_error": "On 20 ferromagnetic metals in our tests, given their measured structures and orders, it had the measured easy direction for 15 and the anisotropy constant within a factor of two for 10, but another order can reverse its sign."}, "notes": ["The finest k-mesh has 4,096 points, with 68 empty bands and a smearing of 0.1 eV.", "An element's sites are numbered as they come in the structure.", "The remaining notes are on the crystal's structure and ground state.", "r²SCAN+U can choose the wrong magnetic order, or give one to a crystal that really has none."], "caution": "The crystal's structure or ground state is in some doubt; see the notes after the results.", "values": {"anisotropy_constant_MJ_per_m3": null}, "structure": {"cell": {"a": 3.988, "c": 13.015}, "sites": [["Ba", "4e", 0, 0, 0.3586], ["Ni", "2a", 0, 0, 0], ["O", "4c", 0, 0.5, 0], ["O", "4e", 0, 0, 0.1478]], "relaxed_in": "r²SCAN+U (U = 2.4 eV on Ni)", "starting_structure": "a calculated one from the Alexandria database"}, "ground_state": {"method": "r²SCAN+U", "program": "dft", "energy_above_hull_meV_per_atom": 64, "magnetic_order": "ferrimagnetic"}, "notes_on_the_results": {"notes": ["None of the figures below is given as a value, since it is an oxide or a halide that comes out as a metal, which is often false and then spoils the anisotropy.", "Spin–orbit coupling is added to the collinear state by second variation. In r²SCAN the spin moments within atomic spheres are Ni 0.67, O1 −0.15, O2 −0.15 μB. This calculation leaves out the U, so its moments and gap differ from the ground state's.", "The easy axis comes out as c. Spins at right angles to it, along a, cost 0.149 meV per magnetic atom more, so K = 0.231 MJ/m³, to within about 0.036 from the k-points and their smearing.", "Orbital moments within atomic spheres, in second variation, with the spins along c and then along a, and positive where parallel to the atom's spin: Ni 0.052 and 0.032; O1 0.002 and 0.004; O2 0.006 and 0.001 μB.", "The remaining notes are on the crystal's structure and ground state.", "The crystal comes out as a metal with its U, which suits insulators: a U favours moments, and an order of charges or orbitals that would open a gap can be missed."]}, "run_times": {"this_property": ["r²SCAN single point with force-theorem magnetic anisotropy, 2 runs (7 atoms, 512 k-points, spin-polarised): 42 to 45 s each on 4 vCPUs (AMD EPYC).", "r²SCAN single point with force-theorem magnetic anisotropy, 2 runs (7 atoms, 512 k-points, 4,096-point k-mesh for the non-self-consistent bands, spin-polarised): 29 to 30 s each on 16 vCPUs (AMD EPYC).", "pymatgen, Ewald sums of magnetic dipoles: 1 s on 4 vCPUs (AMD EPYC).", "Together these used 22 vCPU-minutes."]}}